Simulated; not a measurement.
{"formula": "Ba2MgPt3Sb4", "space_group": "P-4m2", "property": "optical response and colour of a metal", "method": {"name": "r²SCAN+rVV10", "program": "dft", "known_error": "In our tests on 21 metals, its reflectance near 633 nm missed the measured one by 4 percentage points in the median, but by 19 to 28 in copper, TiN and AuAl₂, and in an earlier test by 38 in VN."}, "notes": ["The spectrum is that of independent particles, without local fields or spin–orbit coupling. The free electrons' damping isn't calculated, but taken as 0.1 eV. The transitions between bands are smeared by 0.1 eV, and their lifetimes, which would smooth peaks and dips, are left out.", "A reflectance is a flat surface's at normal incidence, and the colour is that of its mirror reflection in daylight. They and ε are means over polarisations. The film is free-standing and has that mean ε, and the sunlight is AM1.5G. The sphere is far smaller than the wavelength, and a value for a range is a mean over photon energy. The dip is the lowest clear local minimum from 390 to 750 nm, and its place is only rough.", "The lowest plasmon is taken as the first energy at which ε₁ rises through zero with an ε₂ under 2, or under 5 if that zero is sharp. The strongest peak of energy loss can lie far higher. Over 8 eV ε₁ often grazes zero, so the plasmon can be many eV wide, and another zero could have counted. Its energy hasn't been tested against measurement."], "structure": {"cell": {"a": 4.725, "c": 11.087}, "sites": [["Ba", "2g", 0, 0.5, 0.2549], ["Mg", "1a", 0, 0, 0], ["Pt", "1b", 0.5, 0.5, 0], ["Pt", "2g", 0, 0.5, 0.6166], ["Sb", "1c", 0.5, 0.5, 0.5], ["Sb", "1d", 0, 0, 0.5], ["Sb", "2g", 0, 0.5, 0.8611]], "relaxed_in": "r²SCAN+rVV10", "starting_structure": "a calculated one from the Alexandria database"}, "values": {"unscreened_plasma_energy_of_free_electrons_eV": 3.69, "least_unscreened_plasma_energy_over_polarisations_eV": 2.4, "polarisation_of_plasmon_and_onset": "across c", "lowest_plasmon_eV": 12.59, "interband_onset_eV": null, "reflectance_percent": {"450 nm": 37, "550 nm": 39, "633 nm": 36, "650 nm": 37}, "permittivity_at_633_nm": {"ε1": 3.1, "ε2": 8.9}, "dip_in_reflectance": {"wavelength_nm": 630, "reflectance_percent": 36}, "interband_ε2": {"0.5 eV": 43, "0.75 eV": 35, "1 eV": 22, "1.25 eV": 16, "1.5 eV": 11, "2 eV": 9.0, "3 eV": 10, "5 eV": 7.5}, "colour_CIELAB": {"L*": 68, "a*": -3, "b*": 1, "C*": 3}, "sunlight_absorbed_by_an_opaque_piece_percent": 50, "daylight_through_a_10_nm_film_percent": 39, "width_of_hyperbolic_range_eV": 0.0, "absorption_of_a_small_sphere_in_water_um2_per_um3": {"400 to 700 nm": 18, "700 to 1350 nm": 9.9}, "mean_interband_ε2_from_800_to_2500_nm": 24}, "ground_state": {"method": "r²SCAN+rVV10", "program": "dft", "energy_above_hull_meV_per_atom": 32, "magnetic_order": "none"}, "notes_on_the_results": {"notes": ["The free electrons' plasma energy is 3.69 eV (4.2 across c and 2.4 along c). The plasmon is given for light polarised across c, where the crystal conducts best. That polarisation's ε₁ first rises through zero at 1.81 eV, but with an ε₂ of 9.0 that is too damped to count as a plasmon. The lowest zero that is sharp, or has little loss, is the plasmon at 12.59 eV.", "Up to 8 eV, the mean ε₂ of the transitions between bands has a local peak of 12 at 3.2 eV. For light polarised across c, the ε₂ of the transitions between bands is already over 1 at 0.3 eV, the lowest energy that is looked at, so no onset is given. A clear window, in which it stays under 1 just above the plasmon, is looked for only where the plasmon lies under 5 eV.", "Between 0.5 and 5 eV, a small sphere of it in water absorbs with its most prominent peak at 1.68 eV, where its cross-section for each volume is 18 μm² per μm³ and ε is −1.8 + 8.9i for the polarisation that absorbs most. By 5 eV that cross-section has risen further, to 51. The sphere's plasmon needs ε₁ near −3.5 and a small ε₂.", "From 4.87 eV to 5.84 eV, ε₁ is negative for one polarisation and positive for another, and that is the widest of several such stretches. But to count as hyperbolic it has to be larger in size than ε₂ in both, and no such range is 0.05 eV wide. Within that stretch it comes nearest at 5.52 eV, where ε is 1.5 + 8.3i across c and −0.84 + 6.9i along c."]}, "run_times": {"this_property": ["r²SCAN+rVV10 single point with independent-particle optics (10 atoms, 256 k-points, 128-point k-mesh for the optics, 167 bands, k·p interpolation between the k-points): 97 s on 4 vCPUs (Intel Xeon)."]}}